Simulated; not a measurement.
{"formula": "Zr3PSe3", "space_group": "P2_1/m", "property": "relaxed structure and formation energy", "method": {"name": "r²SCAN", "program": "dft", "known_error": "On compounds other than oxides and halides in our tests, it missed measured formation enthalpies by 0.06 eV per atom and volumes by 1.6% on average. Its competing phases and elements may have used any of our builds. Put on one zero, their energies agreed within 0.13 meV per atom in nine of ten, but about one magnetic run in fifty ended in another state."}, "notes": ["A learned potential took the relaxation's first steps, and DFT finished it. No distortion of lower symmetry was looked for, except any that an order of spins or orbitals brings, so the crystal may be unstable against one.", "The hull is built from a list of measured and predicted phases of these elements, in the same method. Most of those were relaxed by a learned potential and then loosely by DFT, which in a few left the potential's cell as it was.", "In our tests the cohesive energies of 22 transition metals missed by 0.4 eV per atom on average, and a compound carries its elements' errors in proportion.", "The states at the Fermi level are averaged over about 0.1 eV.", "A label such as Zr1 counts that element's sites, in the structure's order."], "structure": {"cell": {"a": 7.681, "b": 3.811, "c": 10.665, "beta": 90.27}, "sites": [["Zr", "2e", 0.1044, 0.25, 0.1204], ["Zr", "2e", 0.1208, 0.25, 0.6362], ["Zr", "2e", 0.6594, 0.25, 0.1282], ["P", "2e", 0.1201, 0.25, 0.8768], ["Se", "2e", 0.137, 0.25, 0.3769], ["Se", "2e", 0.6186, 0.25, 0.87], ["Se", "2e", 0.6336, 0.25, 0.3765]], "relaxed_in": "r²SCAN", "before_relaxation": {"source": "a calculated one from the Alexandria database", "space_group": "P2_1/m", "cell": {"a": 7.718, "b": 3.81, "c": 10.683, "beta": 90.84}, "sites": [["Zr", "2e", 0.1057, 0.25, 0.1204], ["Zr", "2e", 0.1179, 0.25, 0.6375], ["Zr", "2e", 0.6587, 0.25, 0.1251], ["P", "2e", 0.1195, 0.25, 0.8777], ["Se", "2e", 0.1421, 0.25, 0.3779], ["Se", "2e", 0.6169, 0.25, 0.8654], ["Se", "2e", 0.6349, 0.25, 0.3753]]}}, "values": {"formation_energy_eV_per_atom": -1.59, "energy_above_hull_meV_per_atom": 37, "cohesive_energy_eV_per_atom": 5.6, "band_gap_eV": 0.0, "states_at_fermi_level_per_eV_per_atom": 0.36, "unenhanced_sommerfeld_coefficient_mJ_per_K2_per_mol_of_atoms": 0.85, "density_g_per_cm3": 5.76, "volume_Å3_per_atom": 22.3, "magnetic_order": "none", "dimensions_of_bonding": 3, "is_polar": false, "nearest_neighbours_Å": {"Zr–P": 2.55, "Zr–Se": 2.66}, "neighbours": {"Zr1": "3 P (2 at 2.57 and 1 at 2.60 Å), 3 Se (1 at 2.75 and 2 at 2.86 Å) and 1 Zr at 3.42 Å [ZrP₃Se₃ octahedron, angles 84 to 96°]", "Zr2": "1 P at 2.57 Å and 5 Se (2 at 2.68, 2 at 2.75 and 1 at 2.77 Å) [ZrPSe₅ octahedron, angles 85 to 93°]", "Zr3": "2 P at 2.55 Å, 4 Se (1 at 2.66, 1 at 2.77 and 2 at 2.86 Å) and 1 Zr at 3.42 Å [ZrP₂Se₄ octahedron, angles 83 to 97°]", "P": "6 Zr (2 at 2.55, 3 at 2.57 and 1 at 2.60 Å)", "Se1": "4 Zr (3 at 2.75 and 1 at 2.77 Å)", "Se2": "5 Zr (1 at 2.77 and 4 at 2.86 Å)", "Se3": "3 Zr (1 at 2.66 and 2 at 2.68 Å)"}, "lowest_mixture_of_other_formulas": [{"formula": "Zr2Se3", "space_group": "Cc", "share_of_atoms": 0.714, "formation_energy_eV_per_atom": -1.59, "structure_is_by_analogy": true}, {"formula": "ZrP", "space_group": "P6_3/mmc", "share_of_atoms": 0.286, "formation_energy_eV_per_atom": -1.557, "structure_is_from": "the Materials Project"}], "energy_above_that_mixture_meV_per_atom": -9}, "notes_on_the_results": {"notes": ["Through its 3 P and 3 Se, Zr1 shares edges with 10 Zr, and corners with 6 Zr (Zr–P/Se–Zr 172 to 179°). Through its 1 P and 5 Se, Zr2 shares edges with 8 Zr, and corners with 2 Zr (Zr–P/Se–Zr 172 to 177°). Through its 2 P and 4 Se, Zr3 shares edges with 10 Zr, and corners with 4 Zr (Zr–P/Se–Zr 178 to 179°).", "The formation energy is relative to ω-Zr (lower in r²SCAN than its usual form), black P (measured enthalpies usually start from red P or else from white P, which lies higher) and trigonal Se.", "The crystal lies 37 meV per atom above another structure of this formula, one built by analogy with a form of Hf₃PSe₃, in space group I4_132. That structure has a formation energy of −1.626 eV per atom and 21.9 Å³ per atom, and is listed with 28 atoms in its primitive cell. On its own mesh of k-points, that structure's gap is 0.3 eV in r²SCAN (a full calculation, which looks between those k-points, may find it up to 1 eV narrower, or closed).", "The relaxed crystal is itself among the listed phases, one from Alexandria.", "No lower state came from starting with parallel spins."]}, "run_times": {"relaxation_and_ground_state": ["The learned potential PET-MAD, first guess at the structure, which DFT may not use (14 atoms): 12 s on 4 vCPUs (Intel Xeon).", "r²SCAN single point, 2 runs (14 atoms): 18 s (120 k-points, light settings) and 27 s (30 k-points, spin-polarised) on 4 vCPUs (AMD EPYC).", "r²SCAN single point, 3 runs (14 atoms): from 12 s (120 k-points, spin-polarised, light settings) to 15 s (300 k-points) on 16 vCPUs (AMD EPYC), summing to 42 s.", "r²SCAN relaxation, 2 runs (14 atoms): 26 s (300 k-points, 4 steps) and 29 s (120 k-points, 7 steps) on 16 vCPUs (AMD EPYC).", "r²SCAN single point with band energies (14 atoms, 144 k-points, bands at 231 k-points): 21 s on 16 vCPUs (AMD EPYC).", "Together these used 35 vCPU-minutes."]}}